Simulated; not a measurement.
{"material": "amorphous Si₆₄Zn₂₄Ti₁₂ oxide", "nominal_atomic_percent": {"O": 63.77, "Si": 23.19, "Ti": 4.35, "Zn": 8.7}, "how_its_cells_were_made": "The learned potential PET-MAD-S 1.6 cooled 6 melts of about 99 atoms (starting temperature 3700 to 4300 K) at 82 to 94 K/ps, with its pressure corrected to DFT's, to 45% of their starting temperature, and then to 300 K in a few ps. VASP, in r²SCAN+rVV10 without spin, then relaxed each glass's atoms and volume at 0 K. Springs kept the hot anions from pairing. So fast a quench leaves more disorder than a real glass has, and the composition may really crystallise or unmix.", "cell": "Number 5 of 6. One cell's values scatter about the glass's.", "atoms_in_the_cell": {"O": 64, "Si": 23, "Ti": 5, "Zn": 8}, "structure": {"method": "A learned potential's quench, last relaxed in r²SCAN+rVV10 by our DFT code.", "cubic_cell_side_angstrom": 11.498, "positions_angstrom": {"O": [[5.57, 4.32, 2.98], [2.47, 11.49, 9.45], [2.51, 10.03, 7.08], [10.7, 0.11, 10.54], [9.75, 5.6, 6.61], [5.8, 1.59, 2.94], [2.04, 4.27, 3.87], [6.45, 3.96, 9.78], [0.31, 5.64, 2.38], [1.98, 2.43, 8.69], [10.77, 5.83, 8.98], [6.5, 5.21, 6.12], [10.34, 7.5, 4.25], [3.69, 2.64, 1.88], [3.83, 5.3, 10.91], [0.99, 10.07, 0.3], [1.41, 6.46, 11.19], [3.73, 8.78, 3.53], [7.04, 2.1, 7.99], [2.49, 8.89, 9.62], [8.77, 8.14, 7.05], [10.71, 3.27, 2.32], [6.19, 8.6, 2.6], [5.57, 0.73, 6.29], [1.35, 9.68, 3.01], [3.86, 5.11, 5.66], [1.87, 3.89, 0.34], [2.82, 8.44, 1.08], [10.41, 5.07, 0.29], [5.65, 10.0, 4.84], [8.34, 2.08, 10.23], [1.75, 1.25, 4.4], [9.09, 10.31, 8.74], [8.6, 1.91, 2.81], [0.48, 1.42, 6.73], [4.04, 2.75, 4.46], [2.85, 5.76, 1.85], [10.69, 0.58, 1.96], [3.5, 2.08, 10.8], [3.5, 10.89, 2.0], [5.31, 7.33, 4.78], [9.28, 5.58, 2.6], [7.31, 8.89, 0.19], [7.68, 10.69, 2.05], [0.26, 10.77, 5.53], [1.59, 1.37, 0.96], [11.25, 8.23, 10.64], [4.51, 1.31, 8.57], [1.82, 6.83, 4.1], [10.65, 1.51, 4.41], [7.63, 0.14, 4.79], [11.32, 3.69, 7.73], [7.11, 10.23, 7.03], [0.61, 8.31, 6.16], [8.85, 7.08, 10.52], [7.16, 8.58, 9.07], [7.85, 6.75, 4.37], [2.07, 3.44, 6.33], [0.5, 10.06, 8.25], [6.23, 6.73, 10.59], [8.75, 8.18, 2.27], [4.83, 5.66, 8.15], [4.93, 3.26, 6.99], [8.78, 4.07, 8.5]], "Si": [[10.21, 1.83, 2.88], [2.81, 9.49, 2.35], [9.08, 7.01, 3.37], [7.41, 7.82, 10.48], [2.14, 10.13, 8.68], [7.68, 3.06, 9.17], [1.76, 5.62, 3.04], [5.54, 1.84, 7.45], [1.07, 2.76, 7.39], [0.92, 9.8, 6.63], [2.98, 3.78, 5.08], [7.5, 9.11, 1.78], [2.48, 5.4, 0.3], [0.43, 0.88, 5.2], [10.13, 4.76, 7.94], [4.86, 2.91, 3.04], [3.12, 1.48, 9.35], [10.51, 4.82, 1.88], [8.06, 9.31, 7.94], [6.5, 11.01, 5.76], [2.68, 2.52, 0.62], [5.1, 4.84, 6.78], [5.3, 8.72, 3.93]], "Ti": [[10.57, 6.49, 10.63], [5.32, 5.37, 9.89], [0.23, 0.16, 0.52], [1.64, 8.42, 11.2], [7.35, 0.67, 3.08]], "Zn": [[10.68, 9.78, 9.74], [9.0, 0.49, 9.68], [6.3, 5.62, 4.08], [2.57, 0.65, 2.92], [3.48, 6.98, 4.88], [10.45, 7.38, 6.24], [7.95, 6.45, 6.32], [0.51, 8.37, 4.0]]}}, "density": {"method": "The volume that VASP's r²SCAN+rVV10 gave after the learned potential's quench.", "known_error": "It was 4% from the measured density (root mean square) in 45 oxide glasses and dense films.", "g_per_cm3": 2.66}, "thermal_conductivity": {"method": "Calculated by the harmonic theory of Allen and Feldman, in r²SCAN+rVV10 without spin, by our plane-wave PAW DFT code. That relaxed the cell's atoms again at its volume, to 0.003 eV/Å, and found its force constants by perturbation theory, at 500 eV and Γ. They were interpolated to 4×4×4 wavevectors, with the long-ranged forces of the Born charges. A mode's diffusivity sums its couplings to the others by the heat flux, and we gave that sum's delta function a Gaussian's standard deviation of 1.3 meV, which is four spacings of the lower half of the modes. The modes have Bose–Einstein statistics, and the structure is frozen at every temperature. Anharmonicity, the long free paths of sound waves, any electrons' heat and a film's interfaces are left out.", "known_error": "It usually reads low, and it failed its check on films. For about 55 bulk oxide glasses at room temperature, it gave a median 0.8 of the measured value, and 0.65 to 1.1 for eight in ten. About a quarter of those were measured as diffusivities, which we multiplied by our own heat capacities. For 19 oxide and nitride films the median was 0.8 too, but that range was 0.5 to 1.6, and it predicted the changes between one laboratory's films no better than assuming none. In–Zn and In–Ga–Zn oxides read 0.45 to 0.75, and no oxide of Hf or Zr could be checked. Other temperatures are nearly unchecked, and the cold values can be much lower still, as Si₃N₄'s was at 100 K.", "at_300_k_w_per_m_k": 0.845, "along_x_y_and_z_at_300_k_w_per_m_k": [0.756, 0.883, 0.895], "by_temperature_w_per_m_k": {"100 K": 0.471, "150 K": 0.622, "200 K": 0.722, "250 K": 0.793, "300 K": 0.845, "400 K": 0.916, "500 K": 0.96, "600 K": 0.99}}, "dielectric_response": {"method": "Perturbation theory in r²SCAN+rVV10 by our DFT code, on a shifted 2×2×2 mesh, with the ions' part from the harmonic modes at Γ. One soft mode can dominate that part in a cell.", "known_error": "These weren't themselves checked against measurements. In 356 oxide cells both constants were a median 2% above those of a method in VASP, whose static constant erred by about 25% against measured oxides. That one was 1.6 to 1.8 times too high for five of nine films with much La or Zr, and only 0.4 to 0.6 of the four highest measured constants, those of Nb₂O₅, SrTa₂O₆, LaLuO₃ and a bismuth borate.", "electronic_dielectric_constant": 2.51, "static_dielectric_constant": 5.55, "mean_born_charges_e": {"O": -1.77, "Si": 3.41, "Ti": 3.92, "Zn": 1.94}}, "run_times": ["r²SCAN+rVV10 relaxation, perturbation theory with a field and Allen–Feldman sums in our DFT code (100 atoms): 478 s on 16 vCPUs (AMD EPYC)."]}